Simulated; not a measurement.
{"reaction": "SeEtCl → SeCl + Et", "what": "Loss of Et from chloro(ethyl)selenium as a radical, in the gas", "ligands": {"Et": "ethyl"}, "about": "Each species is calculated as one uncharged molecule in vacuum, in its lowest form found, whatever its form in a real solid, liquid or vapour. Molecules are chosen to fill series, and some have never been made.", "series": ["Loss of Et from MEtCl as a radical, in the gas", "Loss of X from SeClX as a radical, in the gas", "Loss of Et from SeEtZ as a radical, in the gas"], "method": {"program": "The DFT code, in Gaussian basis sets, with all electrons and scalar relativity (X2C).", "structures": "Shapes, conformers and spins were searched with the learned potential OrbMol-v2. The lowest few of each spin were then relaxed in PBE0-D3(BJ), which also gave the harmonic vibrations. That used x2c-TZVPPall on C and H, and the energies' basis on other atoms.", "energies": "Single points on those structures, each with a search for lower electronic states, in x2c-TZVPPall (quadruple zeta from K on) with added diffuse functions, and with no counterpoise correction. Open shells are unrestricted, and so is a singlet where that lowers it. Each species has the spin that is lowest in ωB97M-V, which is the main method. ωB97M(2) is a double hybrid.", "CCSD(T)": "On restricted Hartree–Fock orbitals, in x2c-TZVPPall, plus MP2's change on going to x2c-QZVPPall with added diffuse functions. Hf to Hg instead have cc-pwCVTZ-PP and cc-pwCVQZ-PP, with core potentials. The valence is correlated, with any shells just under it, and the rest is frozen. It isn't extrapolated to a complete basis.", "thermal_terms": "An ideal gas at 1 bar, of rigid rotors with PBE0-D3(BJ)'s unscaled harmonic vibrations. The entropy of modes under about 100 cm⁻¹ is damped by Grimme's formula. Only one conformer counts, so entropies and free energies of floppy molecules are rough. All the methods share these terms, and the spin–orbit shift.", "charges_and_bond_orders": "Intrinsic charges and spin populations come from the DFT code's own form of intrinsic atomic orbitals, and bond orders are Wiberg–Mayer indices in similar orbitals.", "spin_orbit_coupling": "Only degenerate radicals' first-order lowering is counted, from their PBE0 orbitals, or for a free atom from the DFT code's built-in PBE atom."}, "check_against_measurements": "On 36 measured main-group bond enthalpies (nearly all to H, halogens or alkyls, and none of them to Ga or In), ωB97M-V is off by a mean of 10 kJ/mol (3.1%), and passes the marks that were set beforehand. Its changes between like molecules are 18% off, and 40 of the 40 clear ones have the right sign. The other methods' mean errors are PBE0-D3(BJ) 4.7% on 39, r²SCAN-D4 5.4% on 39, ωB97M(2) 3.3%, CCSD(T) 3.3% on 38. Cases that the two ωB97M functionals were probably fitted to don't count for those.", "check_of_the_search": "Of 139 random reactions that were searched again, with 2.5 times the effort and other random starts, 0 of 263 species and 2 of 32 saddles came out over 4 kJ/mol lower. The largest fall in a barrier was 41 kJ/mol (13%). The reaction enthalpies moved by a mean of 0.1 kJ/mol (0.04%). That leaves out 1 whose repeat hadn't ended.", "products_less_reactants": {"enthalpy_at_298_K_kJ_per_mol": {"ωB97M-V": 253.6, "PBE0-D3(BJ)": 251.2, "r²SCAN-D4": 235.8, "ωB97M(2)": 263.8, "CCSD(T)": 259.3}, "agreement": "The 5 values agree on its sign. They span 28 kJ/mol, or 11% of ωB97M-V's.", "its_parts_kJ_per_mol": {"ωB97M-V electronic energy": 277.2, "spin–orbit shift": -10.5, "PBE0-D3(BJ) zero-point energy": -17.6, "heating to 298 K": 4.4}, "PBE0-D3(BJ)_entropy_at_298_K_J_per_mol_K": 165, "ωB97M-V_Gibbs_energy_at_1_bar_kJ_per_mol": {"298 K": 204, "500 K": 170, "700 K": 137}, "D3(BJ)_dispersion's_part_of_PBE0's_value_kJ_per_mol": 9.4}, "the_broken_bond_in_PBE0-D3(BJ)": {"ligand": "Et", "distances_Å": {"Se–C": 1.944}, "bond_order": 0.99, "relaxed_force_constant_N_per_m": 239, "ligand's_intrinsic_charge_e": -0.02, "ligand's_Bader_charge_e": -0.01, "electronic_energy_to_part_the_unrelaxed_fragments_kJ_per_mol": 302, "their_relaxation_afterwards_kJ_per_mol": {"the rest": -2, "the ligand": -25}}, "ceilings_on_the_rate": {"method": "A rough ceiling, as no path was searched: the equilibrium constant, times the rate at which the two products would rejoin if every collision of hard spheres 5 Å across did so, and at most kT/h. A barrier to rejoining, a change of spin or the need to line up makes the real rate lower, perhaps by powers of ten. It's the forward rate alone, in the high-pressure limit, so a small molecule at a reactor's pressure can be far slower, and a surface far faster. The rates aren't checked against measurements, and an error of 10 kJ/mol changes one 8-fold at 300 °C. The methods share their entropies, whose error can be tenfold too, and isn't in the spread.", "200 °C": {"log10_of_the_rate_per_s": {"ωB97M-V": -9.4, "PBE0-D3(BJ)": -9.2, "r²SCAN-D4": -7.5, "ωB97M(2)": -10.6, "CCSD(T)": -10.1}, "spread_across_methods_in_powers_of_ten": 3.1, "in_ωB97M-V": {"set_by": "the products' parting", "ΔH_kJ_per_mol": 254, "log10_of_the_prefactor_of_exp(−ΔH/RT)_per_s": 18.6}}, "300 °C": {"log10_of_the_rate_per_s": {"ωB97M-V": -4.6, "PBE0-D3(BJ)": -4.3, "r²SCAN-D4": -2.9, "ωB97M(2)": -5.5, "CCSD(T)": -5.1}, "spread_across_methods_in_powers_of_ten": 2.6, "in_ωB97M-V": {"set_by": "the products' parting", "ΔH_kJ_per_mol": 254, "log10_of_the_prefactor_of_exp(−ΔH/RT)_per_s": 18.6}}, "400 °C": {"log10_of_the_rate_per_s": {"ωB97M-V": -1.1, "PBE0-D3(BJ)": -1.0, "r²SCAN-D4": 0.2, "ωB97M(2)": -1.9, "CCSD(T)": -1.6}, "spread_across_methods_in_powers_of_ten": 2.2, "in_ωB97M-V": {"set_by": "the products' parting", "ΔH_kJ_per_mol": 254, "log10_of_the_prefactor_of_exp(−ΔH/RT)_per_s": 18.5}}}, "species": [{"species": "SeEtCl", "name": "chloro(ethyl)selenium", "formula": "C2H5ClSe", "spin": "singlet", "starts_relaxed": {"by the learned potential": 24, "by DFT, until clearly higher": 2}, "in_PBE0-D3(BJ)": {"bonds_to_the_centre": [{"ligand": "Et", "count": 1, "distances_Å": {"Se–C": 1.944}, "bond_order": 0.99, "relaxed_force_constant_N_per_m": 239, "ligand's_intrinsic_charge_e": -0.02}, {"ligand": "Cl", "count": 1, "distances_Å": {"Se–Cl": 2.165}, "bond_order": 0.93, "relaxed_force_constant_N_per_m": 255, "ligand's_intrinsic_charge_e": -0.24}], "angles_degrees": {"C–Se–Cl": [98]}, "centre's_charge_e": {"intrinsic": 0.25, "Bader": 0.38}, "dipole_moment_D": 2.41, "highest_filled_level_eV": -6.5, "orbital_gap_eV": 4.59, "zero_point_energy_kJ_per_mol": 176.1, "entropy_at_298_K_J_per_mol_K": 336, "strongest_harmonic_infrared_bands_[cm⁻¹,km/mol]": [[420, 19], [1268, 14], [3051, 27], [3124, 13], [3148, 12]], "atoms_Å": "Se 0.000 0.000 0.000; C -0.598 -0.482 2.808; C 0.149 0.451 1.885; H -1.663 -0.498 2.577; H -0.474 -0.164 3.846; H -0.216 -1.500 2.722; H -0.256 1.468 1.908; H 1.211 0.510 2.118; Cl 1.050 -1.893 0.055"}}, {"species": "SeCl", "name": "selenium monochloride", "formula": "ClSe", "spin": "doublet", "⟨S²⟩_in_ωB97M-V": 0.753, "starts_relaxed": {"by the learned potential": 8, "by DFT, until clearly higher": 1}, "in_PBE0-D3(BJ)": {"bonds_to_the_centre": [{"ligand": "Cl", "count": 1, "distances_Å": {"Se–Cl": 2.117}, "bond_order": 1.16, "relaxed_force_constant_N_per_m": 298, "ligand's_intrinsic_charge_e": -0.13}], "centre's_charge_e": {"intrinsic": 0.13, "Bader": 0.3}, "centre's_intrinsic_spin_population": 0.89, "dipole_moment_D": 0.67, "highest_filled_level_eV": -6.81, "orbital_gap_eV": 2.36, "zero_point_energy_kJ_per_mol": 2.7, "entropy_at_298_K_J_per_mol_K": 245, "strongest_harmonic_infrared_bands_[cm⁻¹,km/mol]": [[455, 21]], "atoms_Å": "Se 0.000 0.000 0.000; Cl -0.009 -1.930 0.871"}}, {"species": "Et", "name": "ethyl radical", "formula": "C2H5", "smiles": "[CH2]C", "spin": "doublet", "⟨S²⟩_in_ωB97M-V": 0.753}], "run_times": ["search over shapes, conformers and spins, with the learned potential OrbMol-v2, 3 runs (2 to 9 atoms): 10 to 28 s each on 4 vCPUs (AMD EPYC, Intel Xeon).", "PBE0-D3(BJ) relaxations and vibrations, in the DFT code, 3 runs (2 to 9 atoms): 20 to 112 s each on 4 vCPUs (AMD EPYC).", "single points in four functionals, with PBE0's charges and bond orders, in the DFT code, 3 runs (2 to 9 atoms): 19 to 98 s each on 4 vCPUs (AMD EPYC).", "CCSD(T) in a triple-zeta basis, and MP2 in a quadruple-zeta one, in the DFT code (9 atoms): 32 s on 8 vCPUs (AMD EPYC).", "CCSD(T) in a triple-zeta basis, and MP2 in a quadruple-zeta one, in the DFT code, 2 runs (2 to 7 atoms): 9 to 16 s each on 4 vCPUs (AMD EPYC).", "PBE0-D3(BJ) single points of the two unrelaxed fragments, in the DFT code (2 atoms): 10 s on 4 vCPUs (AMD EPYC)."]}